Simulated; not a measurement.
{"formula": "Li2TaO3", "space_group": "Fddd", "property": "relaxed structure and formation energy", "method": {"name": "r²SCAN", "program": "dft", "known_error": "On oxides and halides in our tests, it missed measured formation enthalpies by 0.07 eV per atom and volumes by 1% on average. Its competing phases and elements may have used any of our builds. Put on one zero, their energies agreed within 0.13 meV per atom in nine of ten, but about one magnetic run in fifty ended in another state."}, "notes": ["A learned potential took the relaxation's first steps, and DFT finished it. No distortion of lower symmetry was looked for, except any that an order of spins or orbitals brings, so the crystal may be unstable against one.", "The values with spin–orbit coupling rest on a further run, with no atom moved. All the others leave it out.", "The hull is built from a list of measured and predicted phases of these elements, in the same method. Most of those were relaxed by a learned potential and then loosely by DFT, which in a few left the potential's cell as it was.", "In our tests the cohesive energies of 22 transition metals missed by 0.4 eV per atom on average, and a compound carries its elements' errors in proportion.", "A label such as Li1 counts that element's sites, in the structure's order.", "The formation energy is relative to bcc Li, bcc Ta and O₂ molecules.", "Our list of phases has no other structure of this formula, so none was compared."], "values": {"formation_energy_eV_per_atom": -2.566, "energy_above_hull_meV_per_atom": 103, "cohesive_energy_eV_per_atom": 5.84, "band_gap_eV": 0.75, "gap_is_direct": false, "least_direct_gap_eV": 1.0, "density_g_per_cm3": 7.05, "volume_Å3_per_atom": 9.53, "magnetic_order": "none", "formation_energy_with_spin_orbit_eV_per_atom": -2.563, "band_gap_with_spin_orbit_eV": 0.74, "least_direct_gap_with_spin_orbit_eV": 0.99, "dimensions_of_bonding": 3, "is_polar": false, "nearest_neighbours_Å": {"Ta–O": 1.97, "Li–O": 2.0}, "neighbours": {"Li1": "6 O (2 at 2.00, 2 at 2.15 and 2 at 2.30 Å) [LiO₆ octahedron, uneven bonds, angles 82 to 94°]", "Li2": "6 O (2 at 2.12, 2 at 2.13 and 2 at 2.23 Å) [LiO₆ octahedron, angles 85 to 95°]", "Ta": "6 O (2 at 1.97, 2 at 2.07 and 2 at 2.17 Å) and 1 Ta at 2.63 Å [TaO₆ octahedron, angles 81 to 101°]", "O1": "4 Li (2 at 2.00 and 2 at 2.13 Å) and 2 Ta at 2.07 Å", "O2": "2 Ta at 1.97 and 2.17 Å and 4 Li at 2.12 to 2.30 Å"}, "shortest_distances_of_other_pairs_Å": {"Li–Li": 2.72, "Li–Ta": 2.9}, "lowest_mixture_of_other_formulas": [{"formula": "Li3TaO4", "space_group": "C2/c", "share_of_atoms": 0.667, "formation_energy_eV_per_atom": -2.71, "structure_is_from": "the Materials Project"}, {"formula": "LiTaO2", "space_group": "P6_3/mmc", "share_of_atoms": 0.333, "formation_energy_eV_per_atom": -2.586, "structure_is_by_analogy": true}], "energy_above_that_mixture_meV_per_atom": 103}, "structure": {"origin_choice": 2, "cell": {"a": 6.141, "b": 8.515, "c": 17.503}, "sites": [["Li", "16g", 0.125, 0.125, 0.0472], ["Li", "16g", 0.125, 0.125, 0.3699], ["Ta", "16g", 0.125, 0.125, 0.5498], ["O", "16e", 0.3645, 0.125, 0.125], ["O", "32h", 0.1239, 0.3551, 0.7125]], "relaxed_in": "r²SCAN", "before_relaxation": {"source": "a calculated one from the Alexandria database", "space_group": "Fddd", "origin_choice": 2, "cell": {"a": 6.219, "b": 8.602, "c": 17.715}, "sites": [["Li", "16g", 0.125, 0.125, 0.0466], ["Li", "16g", 0.125, 0.125, 0.3707], ["Ta", "16g", 0.125, 0.125, 0.5498], ["O", "16e", 0.3662, 0.125, 0.125], ["O", "32h", 0.1239, 0.3546, 0.7128]]}}, "notes_on_the_results": {"notes": ["Through its 6 O, Li1 shares edges with 8 Li and 4 Ta, and corners with 2 Li (Li–O–Li 171°) and 4 Ta. Through its 6 O, Li2 shares edges with 7 Li and 5 Ta, and corners with 4 Li (Li–O–Li 171 to 177°) and 2 Ta. Through its 6 O, Ta shares edges with 9 Li and 3 Ta, and corners with 6 Li.", "No lower state came from starting with parallel or opposed spins.", "The band gap is indirect, from a point near k = (0.41, 0, 0) to a point near k = (0, 0.94, 0). The least direct gap lies at a point near k = (0.64, 0, 0). Here k is in the reciprocal axes of the conventional cell.", "At its size, the gap in r²SCAN is typically 20 to 40% too narrow, by our tests, and can be under half the real one."]}, "run_times": {"relaxation_and_ground_state": ["The learned potential PET-MAD, first guess at the structure, which DFT may not use (24 atoms): 14 s on 4 vCPUs (AMD EPYC).", "r²SCAN single point, 4 runs (24 atoms, 48 k-points): from 8 s (light settings) to 21 s (spin-polarised, light settings) on 4 vCPUs (AMD EPYC), summing to 53 s.", "r²SCAN single point, 2 runs (24 atoms): 8 s (256 k-points) and 9 s (189 k-points) on 16 vCPUs (AMD EPYC).", "r²SCAN relaxation (24 atoms, 96 k-points, 8 steps): 14 s on 16 vCPUs (AMD EPYC).", "r²SCAN single point with band energies, 3 runs (24 atoms, 96 k-points): from 6 s (bands at 37 k-points) to 12 s (bands at 122 k-points) on 16 vCPUs (AMD EPYC), summing to 28 s.", "r²SCAN+SOC single point with band energies (24 atoms, 48 k-points, bands at 13 k-points): 12 s on 16 vCPUs (AMD EPYC).", "Together these used 23 vCPU-minutes."]}}